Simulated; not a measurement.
{"material": "amorphous SiO₂/largely crystalline HfO₂ with an oxide layer of 50% Ga and 50% Tc", "family": "dipole layers between amorphous silica and largely crystalline hafnia", "design": {"dopant": "Ga", "codopant": "Tc", "share": 50}, "added_cations_1e14_per_cm2": {"Ga": 3.63, "Tc": 3.63}, "method": "Learned potentials made this structure. NEP89 quenched the two films, and PET-MAD relaxed them, and then, with every mass set to 25 u, melted the middle of the stack at 5000 K, held it at 3200 K for 4.5 ps, cooled it to 1400 K in 9 ps and then to 100 K, and relaxed it. r²SCAN at 500 eV (PAW, Γ point, dipole correction) then relaxed it for up to 12 steps, towards 0.12 eV/Å. Atoms tagged 0 stayed where the potentials put them, and those tagged 2 moved as one body. The undoped stacks' and crystalline oxides' values were calculated beforehand in the DFT code, with the same PAW files. A threshold shift is the vacuum step of a blank, which is the same stack with a layer of HfO₂, less this stack's. In trials with Tc alone, no chain of bonds joined the silica to the hafnia in 8 of 11 cells. The shift of such a cell is that of two separate faces with the oxide between them, and not of a bonded gate stack.", "check_against_measurements": "This method missed its check: for six elements, differences between mean shifts were 0.32 V off, where 0.25 was allowed and predicting no change gives 0.44. That supports a large change's direction, and not its size. The other quantities are unchecked. No measured shift was compared for Ga. No measured shift was compared for Tc.", "limits": "There is no silicon channel, gate metal or fixed charge, and the layer was put at the interface by hand. The potentials have no explicit long-range electrostatics. PET-MAD's energies favour large dipoles more than r²SCAN's do, so it probably exaggerates differences between layers. The slab's free faces can set its gap. The melt's height is fixed by an assumed volume for each oxide, which the added thickness mostly repeats.", "note": "This is one small glass. Its step scatters from glass to glass by 0.6 to 1.2 V, depending on the layer, so only the mean of many is a prediction. A state's shares are as the DFT code divides it among the atoms, and another division would give other shares.", "zero_of_the_shifts": "The blank only adds HfO₂ to HfO₂, which should shift nothing, yet its vacuum step lies 0.26 ± 0.05 V from that of the stack with no layer, for an unknown cause. So the zero of these shifts is unsure by about that much, and those from the blank were mostly more negative than the measured ones. This layer's mean shift is negative from the blank and positive from the stack with no layer, so the calculation doesn't show which way it moves a threshold.", "threshold_shift_of_all_cells_V": {"mean": -0.066, "standard_error": 0.079, "cells": 108, "mean_from_the_stack_with_no_layer": 0.228}, "r2SCAN": {"vacuum_step_hafnia_less_silica_eV": -0.942, "slab_gap_eV": 1.291, "highest_filled_state_shares": {"Si": 0.0, "O": 0.94, "Hf": 0.04, "Tc": 0.0, "Ga": 0.02}, "lowest_empty_state_shares": {"Si": 0.0, "O": 0.47, "Hf": 0.03, "Tc": 0.5, "Ga": 0.0}, "threshold_shift_V": -0.531, "largest_force_left_eV_per_angstrom": 1.356, "dopants": {"Ga": {"effective_coordination_number": 4.22, "oxygen_bond_angstrom": 1.873, "share_of_its_oxygens_on_Si": 0.2, "share_of_its_oxygens_on_Hf": 0.53}, "Tc": {"effective_coordination_number": 4.02, "oxygen_bond_angstrom": 1.728, "share_of_its_oxygens_on_Si": 0.0, "share_of_its_oxygens_on_Hf": 0.47}}, "Si_O_Si_bridges": 47, "oxygens_on_one_Si": 3, "O_O_bonds": 0}, "structure_from_the_learned_potentials": {"cell_angstrom": [10.5, 10.5, 30.0], "elements": "Si Si O O O O O Si O O Si O O O Si O O O Si O O Si Si O O O O Si O O O O Si O Si O Si O Si O O O O O Si O Si Si Si O O Si Si O O O O O O Si O O O O O Si O Si Si O Si O O O O Hf O Hf Hf Hf O O O O O O Hf Hf Hf O O O Hf Hf Hf O O O O O Hf O O O O Hf Hf O O Hf O Hf O O O Hf Hf O O O Hf Hf O O Hf O Hf Hf O Hf O Hf O O O O O O O O O O O O O Tc O O O Tc O O Ga Tc O O O O O O Ga O O O O O Tc O Ga O O Ga", "tags": "0001110101000000110010010001101100011110110111111000000001011011000101102221221221121121121221121121222211112222121212121211112221221111111122221111111111111111111111111111", "positions_angstrom": [[7.484, 8.54, 5.973], [7.099, 0.85, 5.961], [1.597, 6.34, 5.63], [5.165, 0.386, 11.627], [5.22, 4.393, 11.986], [8.466, 9.363, 11.311], [4.735, 9.194, 8.639], [1.974, 8.8, 11.388], [6.748, 2.186, 5.095], [10.444, 0.76, 10.888], [2.865, 2.581, 6.098], [6.34, 3.605, 7.206], [8.898, 7.745, 6.02], [1.711, 3.65, 5.661], [1.023, 4.974, 6.272], [5.766, 0.5, 6.861], [2.597, 4.848, 12.222], [7.866, 4.248, 11.74], [5.43, 6.338, 5.736], [4.28, 2.982, 5.458], [6.233, 2.572, 10.379], [6.027, 9.98, 8.111], [9.657, 0.68, 7.792], [9.94, 3.154, 11.226], [5.428, 6.012, 7.352], [2.886, 7.628, 7.587], [1.308, 4.886, 7.874], [3.712, 3.832, 11.66], [1.538, 6.122, 10.143], [9.919, 5.189, 6.08], [6.664, 0.23, 9.422], [8.23, 6.699, 11.764], [6.574, 5.019, 7.988], [10.076, 2.051, 8.586], [5.82, 3.424, 5.665], [1.53, 2.82, 9.914], [6.439, 1.014, 10.829], [3.43, 2.31, 12.219], [1.544, 5.992, 11.771], [6.456, 7.503, 5.307], [3.429, 1.122, 9.895], [9.63, 5.291, 9.805], [7.07, 8.876, 7.521], [2.738, 8.616, 10.0], [6.394, 4.082, 10.913], [6.478, 4.997, 9.596], [9.138, 5.441, 11.36], [3.62, 0.841, 11.5], [9.751, 9.825, 10.496], [3.097, 2.569, 7.697], [2.08, 8.963, 5.501], [1.762, 10.338, 6.332], [2.645, 7.499, 5.983], [8.332, 1.097, 6.981], [2.472, 10.2, 7.775], [7.482, 9.965, 5.161], [10.321, 6.966, 8.031], [0.403, 8.804, 11.002], [4.007, 6.961, 5.293], [0.476, 5.799, 8.983], [2.604, 10.174, 12.04], [2.395, 1.121, 5.577], [9.507, 9.98, 8.889], [3.786, 3.767, 10.016], [0.201, 0.15, 6.661], [9.241, 6.435, 6.91], [7.943, 5.784, 7.601], [0.092, 2.188, 10.129], [3.154, 8.936, 8.509], [2.084, 7.448, 12.302], [2.98, 2.564, 9.281], [5.884, 4.93, 5.009], [5.624, 4.158, 22.975], [5.626, 7.659, 22.968], [8.151, 0.665, 23.169], [0.098, 4.15, 20.752], [8.148, 7.663, 23.166], [4.367, 0.658, 24.552], [2.907, 9.61, 19.768], [9.617, 4.161, 24.564], [2.897, 7.655, 23.159], [1.453, 5.969, 21.214], [1.542, 0.716, 19.378], [0.377, 0.671, 22.971], [1.568, 2.448, 21.324], [9.165, 4.162, 19.217], [4.369, 4.156, 24.558], [5.316, 7.661, 20.8], [5.544, 0.523, 20.791], [5.657, 2.41, 24.932], [5.022, 3.062, 15.251], [0.373, 4.159, 22.981], [9.617, 7.662, 24.553], [10.332, 7.721, 20.866], [7.873, 2.565, 19.558], [3.218, 2.404, 24.987], [3.983, 4.15, 19.326], [6.813, 9.33, 21.429], [0.409, 9.413, 24.915], [9.504, 9.669, 20.725], [1.786, 9.409, 23.448], [0.375, 7.657, 22.97], [2.901, 0.662, 23.162], [3.218, 9.406, 24.973], [6.776, 5.936, 21.316], [0.281, 0.697, 20.92], [2.9, 2.409, 19.608], [7.334, 0.651, 19.486], [8.468, 5.916, 24.986], [9.621, 0.662, 24.556], [5.628, 0.669, 22.973], [1.781, 2.409, 23.461], [2.562, 6.235, 17.491], [5.657, 9.41, 24.92], [1.471, 9.325, 21.252], [7.033, 5.911, 23.457], [5.35, 4.166, 20.891], [8.149, 4.162, 23.178], [4.212, 5.872, 21.166], [3.219, 5.911, 24.984], [2.808, 5.737, 19.702], [7.036, 9.413, 23.456], [9.53, 2.255, 20.741], [3.478, 7.682, 19.559], [8.111, 8.297, 12.969], [6.82, 2.446, 21.292], [4.366, 7.656, 24.547], [1.781, 5.906, 23.46], [8.47, 9.412, 24.984], [7.897, 5.828, 19.516], [0.408, 5.913, 24.932], [7.033, 2.412, 23.463], [4.616, 8.044, 16.384], [1.493, 4.096, 19.341], [5.838, 9.13, 19.294], [0.658, 7.787, 16.14], [4.103, 0.67, 19.326], [9.234, 9.791, 14.06], [9.226, 2.206, 14.028], [7.144, 8.835, 16.693], [8.469, 2.411, 24.991], [5.657, 5.91, 24.924], [0.409, 2.408, 24.934], [2.898, 4.158, 23.175], [6.401, 8.746, 13.697], [8.708, 5.648, 15.678], [8.611, 7.753, 19.563], [7.643, 4.495, 15.074], [3.496, 2.234, 17.38], [1.696, 7.735, 17.45], [9.238, 0.778, 16.459], [4.222, 9.484, 21.29], [7.792, 9.387, 19.798], [4.98, 1.954, 16.505], [0.023, 5.604, 12.252], [2.498, 9.26, 17.579], [5.096, 0.369, 15.765], [0.774, 7.628, 18.977], [10.235, 4.952, 15.701], [8.245, 6.028, 17.322], [8.658, 2.527, 12.31], [8.705, 7.033, 14.575], [7.605, 1.16, 11.93], [0.962, 0.724, 14.903], [6.65, 4.12, 19.365], [9.463, 5.896, 20.988], [9.791, 0.731, 14.876], [6.06, 6.697, 19.014], [5.843, 9.019, 15.409], [6.353, 2.233, 17.503], [4.317, 2.361, 21.072], [5.859, 8.039, 17.75]]}, "structure_after_r2SCAN": {"cell_angstrom": [10.5, 10.5, 30.0], "elements": "Si Si O O O O O Si O O Si O O O Si O O O Si O O Si Si O O O O Si O O O O Si O Si O Si O Si O O O O O Si O Si Si Si O O Si Si O O O O O O Si O O O O O Si O Si Si O Si O O O O Hf O Hf Hf Hf O O O O O O Hf Hf Hf O O O Hf Hf Hf O O O O O Hf O O O O Hf Hf O O Hf O Hf O O O Hf Hf O O O Hf Hf O O Hf O Hf Hf O Hf O Hf O O O O O O O O O O O O O Tc O O O Tc O O Ga Tc O O O O O O Ga O O O O O Tc O Ga O O Ga", "tags": "0001110101000000110010010001101100011110110111111000000001011011000101102221221221121121121221121121222211112222121212121211112221221111111122221111111111111111111111111111", "positions_angstrom": [[7.484, 8.54, 5.973], [7.099, 0.85, 5.961], [1.597, 6.34, 5.63], [5.155, 0.397, 11.627], [5.25, 4.323, 11.977], [8.504, 9.286, 11.388], [4.735, 9.194, 8.639], [1.993, 8.814, 11.382], [6.748, 2.186, 5.095], [10.343, 0.826, 10.927], [2.865, 2.581, 6.098], [6.34, 3.605, 7.206], [8.898, 7.745, 6.02], [1.711, 3.65, 5.661], [1.023, 4.974, 6.272], [5.766, 0.5, 6.861], [2.707, 4.911, 12.222], [7.814, 4.161, 11.539], [5.43, 6.338, 5.736], [4.28, 2.982, 5.458], [6.15, 2.523, 10.287], [6.027, 9.98, 8.111], [9.657, 0.68, 7.792], [9.866, 3.229, 11.253], [5.428, 6.012, 7.352], [2.886, 7.628, 7.587], [1.308, 4.886, 7.874], [3.735, 3.823, 11.651], [1.532, 6.176, 10.138], [9.919, 5.189, 6.08], [6.683, 0.19, 9.432], [8.521, 6.496, 11.634], [6.574, 5.019, 7.988], [10.076, 2.051, 8.586], [5.82, 3.424, 5.665], [1.497, 2.83, 9.945], [6.43, 1.006, 10.814], [3.408, 2.313, 12.216], [1.597, 5.985, 11.753], [6.456, 7.503, 5.307], [3.394, 1.128, 9.893], [9.725, 5.098, 9.674], [7.07, 8.876, 7.521], [2.754, 8.613, 10.002], [6.355, 4.026, 10.831], [6.395, 4.999, 9.568], [9.278, 5.088, 11.238], [3.616, 0.85, 11.49], [9.734, 9.854, 10.527], [3.097, 2.569, 7.697], [2.08, 8.963, 5.501], [1.762, 10.338, 6.332], [2.645, 7.499, 5.983], [8.332, 1.097, 6.981], [2.472, 10.2, 7.775], [7.482, 9.965, 5.161], [10.321, 6.966, 8.031], [0.442, 8.884, 10.99], [4.007, 6.961, 5.293], [0.512, 5.802, 8.956], [2.629, 10.171, 12.045], [2.395, 1.121, 5.577], [9.489, 9.997, 8.914], [3.754, 3.77, 10.009], [0.201, 0.15, 6.661], [9.241, 6.435, 6.91], [7.943, 5.784, 7.601], [0.039, 2.234, 10.144], [3.154, 8.936, 8.509], [2.055, 7.464, 12.307], [2.94, 2.57, 9.282], [5.884, 4.93, 5.009], [6.538, 3.406, 21.884], [6.541, 6.906, 21.878], [9.066, -0.087, 22.078], [1.024, 3.396, 19.694], [9.063, 6.911, 22.075], [5.282, -0.094, 23.462], [3.821, 8.918, 18.686], [10.532, 3.408, 23.473], [3.812, 6.903, 22.068], [2.38, 5.231, 20.167], [2.47, 0.027, 18.34], [1.291, -0.081, 21.88], [2.474, 1.706, 20.264], [10.12, 3.432, 18.14], [5.283, 3.404, 23.467], [6.251, 6.928, 19.697], [6.485, -0.166, 19.712], [6.572, 1.658, 23.841], [5.976, 2.18, 14.176], [1.288, 3.406, 21.89], [10.532, 6.909, 23.462], [11.367, 6.928, 19.677], [8.866, 1.762, 18.395], [4.132, 1.652, 23.896], [4.91, 3.412, 18.309], [7.724, 8.526, 20.308], [1.324, 8.661, 23.824], [10.464, 8.866, 19.604], [2.7, 8.657, 22.357], [1.29, 6.905, 21.88], [3.816, -0.091, 22.071], [4.133, 8.654, 23.882], [7.707, 5.177, 20.22], [1.179, -0.07, 19.844], [3.803, 1.7, 18.616], [8.252, -0.136, 18.487], [9.382, 5.164, 23.895], [10.535, -0.09, 23.465], [6.543, -0.084, 21.882], [2.696, 1.656, 22.37], [3.647, 5.277, 16.496], [6.571, 8.657, 23.829], [2.412, 8.574, 20.156], [7.948, 5.159, 22.367], [6.308, 3.416, 19.795], [9.063, 3.41, 22.087], [5.156, 5.171, 20.08], [4.133, 5.159, 23.893], [3.726, 5.023, 18.654], [7.95, 8.661, 22.365], [10.462, 1.494, 19.63], [4.472, 6.982, 18.389], [8.211, 7.972, 12.863], [7.769, 1.704, 20.179], [5.281, 6.904, 23.457], [2.696, 5.154, 22.369], [9.385, 8.66, 23.893], [8.842, 5.048, 18.501], [1.322, 5.161, 23.841], [7.948, 1.66, 22.372], [4.949, 7.16, 15.638], [2.426, 3.36, 18.306], [6.855, 8.332, 18.06], [2.135, 6.936, 14.926], [5.044, -0.02, 18.23], [9.455, 9.41, 14.131], [9.639, 1.664, 13.807], [7.428, 7.806, 15.077], [9.384, 1.659, 23.901], [6.572, 5.158, 23.834], [1.324, 1.656, 23.844], [3.812, 3.405, 22.084], [6.262, 8.128, 12.709], [9.764, 5.115, 14.786], [9.6, 6.964, 18.373], [8.73, 3.991, 13.928], [4.286, 1.742, 16.351], [3.047, 6.934, 16.321], [9.724, 0.64, 16.439], [5.194, 8.741, 20.149], [8.754, 8.59, 18.74], [5.685, 1.188, 15.501], [0.148, 5.367, 12.207], [3.247, 8.68, 16.657], [5.396, -0.444, 14.86], [1.941, 6.688, 17.854], [11.321, 4.592, 15.008], [9.001, 5.202, 16.311], [8.619, 2.516, 12.438], [9.674, 6.729, 14.183], [7.604, 1.184, 11.907], [1.327, 0.211, 14.712], [7.616, 3.312, 18.246], [10.41, 5.158, 19.924], [10.181, 0.33, 14.803], [6.962, 5.867, 17.912], [5.715, 8.336, 14.4], [7.088, 1.293, 16.462], [5.249, 1.617, 20.04], [6.671, 7.149, 16.649]]}, "run_times": ["melt and quench of 2 cells with the learned potential PET-MAD, 64 runs (172 atoms): 3,094 to 6,171 s each on 4 vCPUs (AMD EPYC, Intel Xeon).", "r²SCAN relaxation, 128 runs (172 atoms): 133 to 1,219 s each on 16 vCPUs (AMD EPYC, Intel Xeon).", "HSE06 single point, 4 runs (172 atoms): 680 to 1,584 s each on 16 vCPUs (AMD EPYC, Intel Xeon)."]}